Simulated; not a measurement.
{"formula": "ErOF", "space_group": "R-3m", "property": "Seebeck coefficient against doping and temperature", "of": {"carriers": "electrons"}, "method": {"name": "Boltzmann equation at a constant relaxation time, on HSE06's bands without spin–orbit coupling, as our own script fitted them to its levels and r²SCAN's", "program": "Our DFT code and BoltzTraP2 26.3.1", "known_error": "In our only tests with gaps over 1 eV in r²SCAN, on three oxides and TiCoSb, whose gaps reach 2.2 eV, it fell short of all 14 measured coefficients, typically by a third. Those tests were with spin–orbit coupling."}, "notes": ["BoltzTraP2 interpolated the bands from 118 k-points that symmetry leaves distinct, and misses further points near the edges by about 1 meV.", "Each mass is that of one parabolic band with as many electrons and the same conductivity or Seebeck coefficient.", "While one sign of carrier conducts, the coefficient depends on how the relaxation time changes with energy, and not on its length. The second set of values has scattering in proportion to the density of states, which in doped crystals missed measurements by more, nearly always falling short, and sometimes had the wrong sign.", "The highest power factor is sought among the dopings of 10¹⁷ to 10²¹ per cm³ that give the coefficient the carriers' own sign, and leave the Fermi level within 0.5 eV of the gap.", "Doping only moves the Fermi level in the static crystal's bands, which is crude at 10²¹ per cm³. Phonon drag and polarons are left out, and whether the crystal can be so doped or so heated isn't calculated.", "The remaining notes are on the crystal's structure and ground state.", "Er is calculated as trivalent, with its 4f electrons held in the core, so their moment and levels are left out. Its PAW file is pslibrary's, regenerated with an added f projector that was set by agreement with VASP.", "The gap in r²SCAN is usually too narrow, but the 4f levels that are left out, above all Pr's and Tb's, can really lie inside a wide gap, and make the real one narrower still."], "caution": "Some of these results are doubtful; see the notes after them.", "structure": {"cell": {"a": 3.745, "c": 18.623}, "sites": [["Er", "6c", 0, 0, 0.2416], ["O", "6c", 0, 0, 0.1212], ["F", "6c", 0, 0, 0.3695]], "relaxed_in": "r²SCAN", "starting_structure": "a calculated one from the Materials Project"}, "values": {"net_doping_per_cm3": [1e+18, 1e+19, 1e+20, 1e+21], "seebeck_coefficient_microvolt_per_K": {"300 K": [-663, -464, -266, -80], "600 K": [-723, -524, -326, -132], "900 K": [-759, -560, -362, -166]}, "seebeck_coefficient_with_scattering_by_density_of_states_microvolt_per_K": {"300 K": [-657, -458, -261, -74], "600 K": [-714, -515, -317, -120], "900 K": [-744, -546, -347, -148]}, "seebeck_coefficient_by_axis_microvolt_per_K": {"a": {"300 K": [-663, -464, -266, -79], "600 K": [-722, -524, -326, -131], "900 K": [-758, -559, -361, -164]}, "c": {"300 K": [-675, -477, -280, -102], "600 K": [-780, -582, -386, -210], "900 K": [-867, -669, -471, -282]}}, "conductivity_over_relaxation_time_1e18_per_ohm_m_s": {"300 K": [0.021, 0.21, 2.1, 21], "600 K": [0.021, 0.21, 2.0, 20], "900 K": [0.02, 0.2, 2.0, 19]}, "conductivity_over_relaxation_time_by_axis_1e18_per_ohm_m_s": {"a": {"300 K": [0.032, 0.32, 3.2, 31], "600 K": [0.031, 0.31, 3.0, 29], "900 K": [0.029, 0.29, 2.9, 28]}, "c": {"300 K": [0.00034, 0.0034, 0.034, 0.38], "600 K": [0.00041, 0.0041, 0.042, 0.5], "900 K": [0.00058, 0.0059, 0.06, 0.72]}}, "fermi_level_above_the_conduction_band_bottom_eV": {"300 K": [-0.15, -0.09, -0.02, 0.08], "600 K": [-0.33, -0.21, -0.09, 0.07], "900 K": [-0.53, -0.35, -0.17, 0.04]}, "conductivity_mass_in_electron_masses": {"300 K": [1.3, 1.3, 1.3, 1.4], "600 K": [1.4, 1.4, 1.4, 1.4], "900 K": [1.4, 1.4, 1.4, 1.5]}, "seebeck_mass_in_electron_masses": {"300 K": [3.7, 3.7, 3.6, 2.8], "600 K": [3.0, 3.0, 2.9, 2.5], "900 K": [2.6, 2.6, 2.6, 2.4]}, "highest_power_factor_over_relaxation_time_1e10_W_per_m_K2_s": {"300 K": 19, "600 K": 36, "900 K": 52}, "doping_at_that_power_factor_per_cm3": {"300 K": 3e+20, "600 K": 6e+20, "900 K": 9e+20}, "seebeck_coefficient_at_that_power_factor_microvolt_per_K": {"300 K": -168, "600 K": -169, "900 K": -172}, "gap_of_these_bands_eV": 6.87}, "ground_state": {"method": "r²SCAN", "program": "our DFT code", "energy_above_hull_meV_per_atom": 0, "magnetic_order_without_4f_moments": "none"}, "notes_on_the_results": {"notes": ["The bands are r²SCAN's, corrected by a fit to HSE06's own levels at 58 k-points. Near the edges the fit misses a point that is left out of it by about 1 meV, on average.", "The bands have a gap of 6.87 eV, against a gap of 5.74 eV in r²SCAN. The 4f electrons of Er are held in the core. That leaves out their moments, which would scatter the carriers, and their levels, which may lie in the gap and trap them.", "Within 0.3 eV of their bottom, the conduction bands have minima at a point near k = (0.33, 0.34, 0.14) (2 valleys) and at Γ (one valley, 0.22 eV higher). Here k is in the reciprocal axes of the conventional cell. Valleys with a barrier of under 15 meV between them count as one.", "These bands leave out spin–orbit coupling, which our DFT code can't give with the PAW files that we made to hold 4f in the core. It would change the coefficient wherever it splits or moves a band's edge. In VASP's r²SCAN, the bands have a gap of 5.71 eV with it, and a gap of 5.74 eV without.", "The values without an axis are for grains of all orientations side by side. It can conduct under 5% as well along c as it does at best, so the coefficient there is of little use."]}, "run_times": {"this_property": ["Our DFT code, r²SCAN single point with band energies, 4 runs (6 atoms, 108 k-points): from 5 s (bands at 5 k-points) to 8 s (bands at 79 k-points) on 4 vCPUs (AMD EPYC), summing to 26 s.", "Gaussian-process model of a hybrid's correction to the bands, 3 runs: 1 s each on 4 vCPUs (Intel Xeon), summing to 3 s.", "Our DFT code, HSE06 single point with band energies, 2 runs (6 atoms, 64 k-points, light settings): 75 s (bands at 20 k-points) and 96 s (bands at 28 k-points) on 16 vCPUs (AMD EPYC).", "BoltzTraP2, band interpolation and Boltzmann transport (6 atoms, 4 bands, 118 irreducible k-points): 5 s on 4 vCPUs (Intel Xeon).", "BoltzTraP2, band interpolation and search for valleys (6 atoms, 4 bands, 118 irreducible k-points): 2 s on 4 vCPUs (Intel Xeon).", "Together these used 48 vCPU-minutes."]}}